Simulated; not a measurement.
{"formula": "Hf6CrTe2", "space_group": "P-62m", "property": "Bader charges", "method": {"name": "r²SCAN, with Bader's analysis of the density", "program": "our DFT code", "known_error": "In our tests on over 100 crystals, our DFT code's and VASP's mean charges of an element differed by 0.01 e in the median, and by about 0.3 e at most, in perchlorates, where our DFT code's match a calculation with all the electrons."}, "notes": ["Sites are numbered by element in the order of the structure's list, and are given only where an element's atoms differ by 0.05 e or more.", "A Bader charge is not an oxidation state: in a salt it's usually smaller, and in an alloy it also counts how the atoms share the space.", "Our own script averages the atoms' charges, and gives any maximum of the density on a bond between two like atoms of a non-metal or metalloid to those atoms.", "Electrons between the atoms, as in an electride, count as an atom's unless the density has a maximum there.", "The values leave out spin–orbit coupling.", "The remaining notes are on the crystal's structure and ground state.", "r²SCAN can give a metal moments that are too large, or that the real one lacks, and can choose the wrong order.", "r²SCAN puts the magnetic metals Cr, Fe and Co too low in energy beside many of their compounds, so this crystal's energy above the hull may be too high."], "values": {"mean_charges_e": {"Hf": 0.82, "Cr": -1.53, "Te": -1.7}, "charges_of_unlike_sites_e": {"Hf1": 0.87, "Hf2": 0.77}, "mean_basin_volumes_Å3": {"Hf": 18.2, "Cr": 20.0, "Te": 29.1}}, "structure": {"cell": {"a": 7.712, "c": 3.642}, "sites": [["Hf", "3f", 0.3993, 0, 0], ["Hf", "3g", 0.7567, 0, 0.5], ["Cr", "1a", 0, 0, 0], ["Te", "2d", "1/3", "2/3", 0.5]], "relaxed_in": "r²SCAN", "starting_structure": "a calculated one from the Alexandria database"}, "ground_state": {"method": "r²SCAN", "program": "our DFT code", "energy_above_hull_meV_per_atom": 65, "magnetic_order": "antiferromagnetic"}, "run_times": {"this_property": ["Our DFT code, r²SCAN single point with Bader charges (18 atoms, 336 k-points, spin-polarised): 5.8 min on 16 vCPUs (Intel Xeon)."]}}